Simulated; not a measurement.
{"formula": "WC", "space_group": "P-6m2", "property": "the elastic constants, and the bulk, shear and Young's moduli", "method": {"name": "small strains, starting from the crystal as relaxed in BEEF-vdW", "program": "VASP 6.6.1", "run_in": "BEEF-vdW", "as_run": ["VASP strained the relaxed crystal, in BEEF-vdW."], "in_general": "The cell is strained slightly along each independent direction, its atoms are relaxed, and the elastic constants are read from the stresses, in the ground state's own method and magnetic order. The moduli are Hill's means for a dense polycrystal at 0 K. They say how a perfect crystal gives at first, and nothing of when it yields or breaks. Our DFT code, VASP or ABINIT gives the forces and stresses, and our own scripts fit the constants to them. Outside our DFT code they also relax the atoms, and they correct VASP's stress for its cutoff."}, "notes": ["VASP strained the relaxed crystal, in BEEF-vdW."], "values": {"bulk_modulus_in_GPa": 382, "shear_modulus_in_GPa": 282, "Young's_modulus_in_GPa": 679}, "structure": {"cell": {"a": 2.921, "c": 2.849}, "sites": [["W", "1a", 0, 0, 0], ["C", "1d", "1/3", "2/3", 0.5]], "relaxed_in": "BEEF-vdW", "starting_structure": "a measured one from the Crystallography Open Database"}, "notes_on_the_results": {"notes": ["Elastic constants in GPa (atoms relaxed under strains of about 2%, x along a and y in the plane of a and b): C₁₁ = 699, C₁₂ = 228, C₁₃ = 165, C₃₃ = 941, C₄₄ = 300.", "A polycrystal, by Hill's mean: bulk modulus 382 GPa, shear modulus 282 GPa, Young's modulus 679 GPa, Poisson's ratio 0.20."]}, "run_times": {"this_calculation": ["The learned potential PET-OMat, finite-difference Hessian to precondition DFT's relaxation, 4 runs (2 atoms): 1 to 8 s each on 4 vCPUs (Intel Xeon), summing to 18 s.", "VASP, BEEF-vdW relaxation in a fixed cell for the elastic constants, 4 runs (2 atoms, 22,736 k-points): from 65 s (1 step) to 13 min (3 steps) on 16 vCPUs (AMD EPYC), summing to 24 min.", "Together these used 6.4 vCPU-hours."]}}